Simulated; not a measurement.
{"formula": "BaIn4Te7", "space_group": "Pmn2_1", "property": "effective masses", "method": {"name": "r²SCAN+rVV10 without spin–orbit coupling or phonons, as the bare bands' conductivity masses, averaged over each edge's carriers at 300 K", "program": "The DFT code and BoltzTraP2 26.3.1", "known_error": "In our tests against HSE06 with spin–orbit coupling, r²SCAN's mean masses were 8% off for the electrons of 12 semiconductors and 13% off for the holes of nine, which were mostly too light."}, "notes": ["A carrier's mass is the harmonic mean over directions.", "The distance to the next band is the least at one k-point, among the states within 0.1 eV of the edge.", "Spin–orbit coupling on its heavy atoms can change the masses markedly.", "Coordinates of k are in the reciprocal axes of the conventional cell.", "The remaining notes are on the crystal's structure and ground state.", "Without spin–orbit coupling, a narrow gap in r²SCAN+rVV10 of a compound of Sb, Te, Hg or Tl can be too wide as well as too narrow.", "With spin–orbit coupling a gap in r²SCAN+rVV10 is usually too narrow, so it needn't be nearer the real one than the gap without."], "caution": "Some of these results are doubtful; see the notes after them.", "values": {"electron_mass_mₑ": 0.38, "electron_masses_by_direction_mₑ": {"along a": 0.15, "along c": 1.2, "along b": 1.8}, "electron_density_of_states_mass_mₑ": 0.78, "effective_density_of_conduction_states_at_300_K_per_cm3": 1.7e+19, "conduction_bottom_at": "Γ", "distance_to_the_next_conduction_band_eV": 0.17, "hole_mass_mₑ": 0.76, "hole_masses_by_direction_mₑ": {"along b": 0.32, "along c": 2.3, "along a": 3.0}, "hole_density_of_states_mass_mₑ": 1.6, "effective_density_of_valence_states_at_300_K_per_cm3": 5e+19, "valence_top_at": "near k = (0.33, 0, 0)", "distance_to_the_next_valence_band_eV": 0.0}, "structure": {"cell": {"a": 17.36, "b": 7.34, "c": 6.999}, "sites": [["Ba", "2a", 0, 0.1164, 0], ["In", "4b", 0.1216, 0.6575, 0.3063], ["In", "4b", 0.25, 0.8256, 0.8152], ["Te", "2a", 0, 0.8678, 0.447], ["Te", "4b", 0.1064, 0.6917, 0.9112], ["Te", "4b", 0.1067, 0.2989, 0.4261], ["Te", "4b", 0.2322, 0.1991, 0.9113]], "relaxed_in": "r²SCAN+rVV10", "starting_structure": "a calculated one from the Alexandria database"}, "ground_state": {"method": "r²SCAN+rVV10", "program": "dft", "energy_above_hull_meV_per_atom": 45, "magnetic_order": "none"}, "notes_on_the_results": {"notes": ["With spin–orbit coupling the valence top is at Γ, so the holes' masses may differ from these.", "The remaining notes are on the crystal's structure and ground state.", "The ground state's band edges weren't searched for again with spin–orbit coupling, so its gap with that may be too wide."]}, "run_times": {"this_property": ["r²SCAN+rVV10 single point with band energies, 2 runs (24 atoms, 12 k-points): 34 s (bands at 1 k-point) and 68 s (bands at 18 k-points) on 4 vCPUs (Intel Xeon 6975P-C).", "r²SCAN+rVV10 single point with band energies, 4 runs (24 atoms, 12 k-points): from 7 s (bands at 114 k-points) to 10 s (bands at 320 k-points) on one H100 GPU, summing to 34 s.", "r²SCAN+rVV10 single point with band energies (24 atoms, 12 k-points, bands at 320 k-points): 5.2 min on 16 vCPUs (AMD EPYC).", "BoltzTraP2, band interpolation and Boltzmann transport (24 atoms, 8 bands, 597 irreducible k-points): 8 s on 4 vCPUs (AMD EPYC).", "Together these used 91 vCPU-minutes and 34 s of an H100."]}}